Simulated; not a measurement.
{"formula": "MgPd2Pt5", "space_group": "I4/mmm", "property": "plasma frequency and Fermi velocity", "method": {"name": "r²SCAN", "program": "The DFT code and BoltzTraP2 26.3.1", "known_error": "In our tests on 28 metals, its plasma frequencies missed the measured ones by 13% in the median and were mostly too high, most of all in the magnets Fe and FeSn, at 1.7 and 2.6 times the measured."}, "notes": ["BoltzTraP2 interpolated the bands from 2669 irreducible k-points. The sums over the Fermi surface are at 300 K, without spin–orbit coupling. The plasma frequency is Drude's, unscreened. All electrons are taken to have one mean free path λ, which isn't calculated. Correlations that make electrons heavier are left out."], "values": {"plasma_frequency_eV": 4.84, "rms_fermi_velocity_1e5_m_per_s": 3.95, "resistivity_times_mean_free_path_1e-16_ohm_m2": 9.71, "lowest_plasma_frequency_eV": 3.76, "highest_plasma_frequency_eV": 5.3, "resistivity_times_mean_free_path_along_best_axis_1e-16_ohm_m2": 8.38, "resistivity_times_mean_free_path_along_worst_axis_1e-16_ohm_m2": 14.2}, "structure": {"cell": {"a": 3.904, "c": 15.858}, "sites": [["Mg", "2a", 0, 0, 0], ["Pd", "4e", 0, 0, 0.2538], ["Pt", "2b", 0, 0, 0.5], ["Pt", "8g", 0, 0.5, 0.1231]], "relaxed_in": "r²SCAN", "starting_structure": "a calculated one from the Alexandria database"}, "ground_state": {"method": "r²SCAN", "program": "dft", "energy_above_hull_meV_per_atom": 0, "magnetic_order": "none"}, "notes_on_the_results": {"notes": ["The plasma frequency is 5.30 eV in the ab plane and 3.76 along c, with a root mean square of 4.84. On their own k-mesh, these sums have 0.87 states per eV and atom at the Fermi level.", "The resistivity times λ is 8.38 × 10⁻¹⁶ Ω m² in the ab plane and 14.2 along c, with a harmonic mean of 9.71."]}, "run_times": {"this_property": ["r²SCAN single point with band energies, 2 runs (8 atoms, 400 k-points): 15 s (bands at 65 k-points) and 21 s (bands at 161 k-points) on 4 vCPUs (AMD EPYC).", "r²SCAN single point with band energies, 9 runs (8 atoms, 400 k-points): from 11 s (bands at 320 k-points) to 19 s (bands at 890 k-points) on 16 vCPUs (AMD EPYC), summing to 2.2 min.", "BoltzTraP2, band interpolation and Boltzmann transport, 5 runs (8 atoms, 8 bands): from 8 s (65 irreducible k-points) to 88 s (2,669 irreducible k-points) on 4 vCPUs (AMD EPYC), summing to 2.3 min.", "Together these used 47 vCPU-minutes."]}}